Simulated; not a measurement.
{"formula": "Ca5P3", "space_group": "I4/mcm", "property": "effective masses", "method": {"name": "r²SCAN+rVV10 without spin–orbit coupling or phonons, as the bare bands' conductivity masses, averaged over each edge's carriers at 300 K", "program": "The DFT code and BoltzTraP2 26.3.1", "known_error": "We have no test on magnets, whose masses depend strongly on the functional."}, "notes": ["A carrier's mass is the harmonic mean over directions.", "The distance to the next band is the least at one k-point, among the states within 0.1 eV of the edge.", "The masses are averaged over magnetic domains.", "The moments are held in their order, which a real crystal may have lost at 300 K. Another order, even of nearly the same energy, can halve or double a heavy mass.", "The remaining notes are on the crystal's structure and ground state.", "r²SCAN+rVV10 can choose the wrong magnetic order, or give one to a crystal that really has none."], "structure": {"cell": {"a": 7.776, "c": 13.055}, "sites": [["Ca", "4c", 0, 0, 0], ["Ca", "16l", 0.1546, 0.6546, 0.1379], ["P", "4a", 0, 0, 0.25], ["P", "8h", 0.3451, 0.8451, 0]], "relaxed_in": "r²SCAN+rVV10", "starting_structure": "a calculated one from the Open Quantum Materials Database"}, "values": {"electron_mass_mₑ": 0.78, "electron_masses_by_direction_mₑ": {"in the ab plane": 0.64, "along c": 1.4}, "electron_density_of_states_mass_mₑ": 1.4, "effective_density_of_conduction_states_at_300_K_per_cm3": 4.1e+19, "distance_to_the_next_conduction_band_of_its_spin_eV": 0.0, "hole_mass_mₑ": 1.0, "hole_masses_by_direction_mₑ": {"in the ab plane": 1.4, "along c": 0.64}, "hole_density_of_states_mass_mₑ": 1.0, "effective_density_of_valence_states_at_300_K_per_cm3": 2.6e+19, "distance_to_the_next_valence_band_of_its_spin_eV": 0.15}, "ground_state": {"method": "r²SCAN+rVV10", "program": "dft", "energy_above_hull_meV_per_atom": 53, "magnetic_order": "antiferromagnetic"}, "notes_on_the_results": {"notes": ["The magnetic cell is twice as large as the crystal's primitive cell. That folds the bands, so the next band can be the same one, brought from another wavevector.", "The remaining notes are on the crystal's structure and ground state.", "The crystal lies 53 meV per atom above another structure of this formula, one built by analogy with a form of Ca₅As₃, in space group P6_3/mcm.", "Each spin is spread over several atoms or lies between them. The spin density's absolute value adds up to 0.90 μB per formula unit, and the moments within atomic spheres, without their signs, to 0.16. The state that counts as parallel spins has a net moment of 1.00 μB per formula unit."]}, "run_times": {"this_property": ["r²SCAN+rVV10 single point with band energies, 6 runs (32 atoms, 64 k-points, spin-polarised): from 2.2 min (bands at 18 k-points) to 7.6 min (bands at 256 k-points) on 16 vCPUs (Intel Xeon), summing to 24 min.", "r²SCAN+rVV10 single point with band energies (32 atoms, 64 k-points, bands at 1 k-point, spin-polarised): 4.0 min on 4 vCPUs (Intel Xeon).", "BoltzTraP2, band interpolation and Boltzmann transport (32 atoms, 14 bands, 583 irreducible k-points): 10 s on 4 vCPUs (AMD EPYC).", "Together these used 6.8 vCPU-hours."]}}